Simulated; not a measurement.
{"formula": "KTl3Pu2Se6", "space_group": "C2/m", "property": "orbital make-up of the electronic states", "method": {"name": "r²SCAN+rVV10, with Löwdin's projections of the states", "program": "our DFT code", "known_error": "In our tests on 61 crystals, our DFT code and VASP agreed within 0.05 eV on a centre and 1 point on a share nine times in ten, but another choice of orbitals often changes a share by 10 to 60% of itself, and typically moves a centre by 0.1 eV, or by 0.3 for an early metal's d and 0.7 for a metal's p."}, "notes": ["Our DFT code projects the states on free atoms' orbitals, made orthogonal by Löwdin's method, and our own script averages over energy, so counts and shares are approximate.", "A shell's centre is the mean energy of the middle 80% of its filled states, over all its element's atoms, and its marks are the means around their 10% and 90% points. Its count includes its share of the bonds, so a formally empty shell has one too.", "Energies are from the valence-band top, and states are counted down to −12 eV, or −17 for K 3p, Tl 6s, Tl 6p, Pu 6d and Se 4p. A shell may have gaps between its marks, so its centre is a mean and needn't be a level. Weight in a distant band can pull a mark far out, and the centre too.", "In reality the 5f states of Pu are much changed by spin–orbit coupling and by correlation, which are left out, so their figures are only a rough guide.", "The shares of the highest filled and the lowest empty state are means over any states that are degenerate with them. Those within 0.3 eV can differ, since a flatter band nearby can outweigh that state.", "The rest of the states lies in shells that aren't named, such as most elements' outer s, or in no orbital, as between the atoms. Most metals' empty p shells aren't projected on, so their neighbours' counts and shares take in part of that weight.", "The d shell of Pu is wide enough to take in part of the neighbours' states, so its weight in the filled states can be too high.", "These states are calculated without spin–orbit coupling, which would split Se 4p and Tl 6p.", "The remaining notes are on the crystal's structure and ground state.", "A partly filled 5f shell has several states in r²SCAN, and a calculation can end in one that is up to 0.1 eV per atom above the lowest, with another gap and another ranking of the magnetic orders.", "r²SCAN puts the filled 5f levels of plutonium too high and the empty ones too low, so the real gap may be much wider than r²SCAN's.", "r²SCAN+rVV10 can choose the wrong magnetic order, or give one to a crystal that really has none."], "caution": "The crystal's structure or ground state is in some doubt; see the notes after the results.", "values": {"filled_shells": {"K 3p": {"electrons_per_atom": 6.0, "centre_eV": -13.41, "lower_mark_eV": -13.5, "upper_mark_eV": -13.0}, "Tl 6s": {"electrons_per_atom": 1.9, "centre_eV": -4.55, "lower_mark_eV": -5.8, "upper_mark_eV": -0.9}, "Tl 6p": {"electrons_per_atom": 1.0, "centre_eV": null, "lower_mark_eV": null, "upper_mark_eV": -1.5}, "Pu 6d": {"electrons_per_atom": 2.3, "centre_eV": null, "lower_mark_eV": null, "upper_mark_eV": -1.3}, "Pu 5f": {"electrons_per_atom": 5.1, "centre_eV": -1.48, "lower_mark_eV": -2.3, "upper_mark_eV": -0.5}, "Se 4p": {"electrons_per_atom": 4.5, "centre_eV": -2.11, "lower_mark_eV": -3.9, "upper_mark_eV": -0.9}}, "shares_within_0.3_eV_of_the_valence_band_top_percent": {"Se 4p": 39, "Pu 5f": 35, "Tl 6s": 17, "Pu 6d": 5, "Tl 6p": 1, "the rest": 3}, "shares_within_0.3_eV_of_the_conduction_band_bottom_percent": {"Pu 5f": 76, "Se 4p": 16, "Pu 6d": 3, "Tl 6s": 2, "Tl 6p": 1, "the rest": 2}, "shares_of_the_highest_filled_state_percent": {"Pu 5f": 50, "Se 4p": 33, "Tl 6s": 12, "Pu 6d": 2, "the rest": 2}, "shares_of_the_lowest_empty_state_percent": {"Pu 5f": 88, "Se 4p": 8, "Pu 6d": 2, "Tl 6p": 1, "Tl 6s": 1, "the rest": 1}}, "structure": {"cell": {"a": 19.442, "b": 4.275, "c": 8.978, "beta": 104.54}, "sites": [["K", "2a", 0, 0, 0], ["Tl", "2c", 0, 0, 0.5], ["Tl", "4i", 0.3429, 0, 0.1704], ["Pu", "4i", 0.3284, 0, 0.6687], ["Se", "4i", 0.1769, 0, 0.1229], ["Se", "4i", 0.1758, 0, 0.5547], ["Se", "4i", 0.4716, 0, 0.7248]], "relaxed_in": "r²SCAN+rVV10", "starting_structure": "a calculated one from the Alexandria database"}, "ground_state": {"method": "r²SCAN+rVV10", "program": "our DFT code", "energy_above_hull_meV_per_atom": 49, "magnetic_order": "antiferromagnetic"}, "notes_on_the_results": {"notes": ["Part of Tl 6p lies far down, among the s bands, which pull its lower mark down to −12.3 eV, and can pull its centre too, which comes out at −3.93 eV, so neither is given as a value.", "Part of Pu 6d lies far down, among the s bands, which pull its lower mark down to −12.5 eV, and can pull its centre too, which comes out at −4.23 eV, so neither is given as a value.", "The highest energy at which K 3p holds most of the states is −13.26 eV, and the next band begins 0.10 eV above that.", "The remaining notes are on the crystal's structure and ground state.", "The ground state's moments on plutonium are the spins alone, without the orbital moments that spin–orbit coupling brings. The real moments on plutonium, and their order, may be quite different, or they may vanish.", "The ground state's band edges weren't searched for again with spin–orbit coupling, so its gap with that may be too wide."]}, "run_times": {"this_property": ["Our DFT code, r²SCAN+rVV10 single point with density of states (24 atoms, 7×7×7 k-mesh, 13×13×13 k-mesh for the density of states, spin-polarised): 55 min on 16 vCPUs (Intel Xeon)."]}}